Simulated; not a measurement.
{"formula": "Ba2YBi2", "space_group": "Ibam", "property": "altermagnetism and spin splitting", "method": {"name": "r²SCAN+rVV10", "program": "dft", "known_error": "Its classing of a given order agreed with a second analysis for all 137 antiferromagnets in our tests, so it is as sure as the calculated order and structure."}, "notes": ["The values leave out spin–orbit coupling.", "The remaining notes are on the crystal's structure and ground state.", "r²SCAN+rVV10 can give a metal moments that are too large, or that the real one lacks, and can choose the wrong order."], "caution": "The crystal's structure or ground state is in some doubt; see the notes after the results.", "values": {"is_altermagnet": false, "largest_spin_moment_within_a_sphere_μB": 0.34}, "structure": {"cell": {"a": 8.323, "b": 14.3, "c": 7.157}, "sites": [["Ba", "8j", 0.1609, 0.3543, 0], ["Y", "4a", 0, 0, 0.25], ["Bi", "8j", 0.2378, 0.1124, 0]], "relaxed_in": "r²SCAN+rVV10", "starting_structure": "a calculated one from the Alexandria database"}, "ground_state": {"method": "r²SCAN+rVV10", "program": "dft", "energy_above_hull_meV_per_atom": 107, "magnetic_order": "antiferromagnetic", "kind_of_order_is_decided_in_this_method": false}, "notes_on_the_results": {"notes": ["In the calculated order, spins are parallel out to 7.16 Å, and opposed in all of the Y–Y pairs at 8.27 Å and in none at 8.32 Å. The real crystal's pattern can be another.", "It isn't an altermagnet, since a translation takes one spin's atoms to the other's, which makes the two spins' bands the same at every k-point. None of the orders that were searched is one.", "The remaining notes are on the crystal's structure and ground state.", "The magnetic order is undecided, since the lowest states are too close to rank with confidence."]}}